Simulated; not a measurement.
{"subject": "a clean grain boundary", "material": "Os (hcp)", "boundary": "(31-41) twin boundary", "method": "Plane-wave PAW DFT in our DFT code, at 0 K, without vibrations or spin–orbit coupling. The cell is a periodic bicrystal of 72 atoms, with two equivalent boundaries about 12 Å apart. r²SCAN relaxed its atoms (to 0.01 eV/Å, from a shaken start in place of the program's test for saddles) and its third vector, with the other two held at r²SCAN's bulk lattice. The boundary's energy is the bicrystal's excess over the perfect crystal, on the same k-points in the plane. The work of separation is the energy to part one boundary into two faces in the same repeat, so it has no plastic work and no larger reconstruction. The faces are as the cut leaves them, and may keep part of the boundary. r²SCAN relaxed the faces on a coarser mesh, and their energy is on the bicrystal's. The values in PBEsol and RPBE are single points on r²SCAN's structures, scaled evenly to each method's own bulk volume. The bicrystal's mesh has 76 k-points, a Gaussian smearing of 0.15 eV is extrapolated to none, and the smooth cutoff's middle is 540 eV in r²SCAN, 450 eV in PBEsol and 450 eV in RPBE. The search for lower electronic states was on for these energies.", "search": "Potentials only proposed the structures. 5,603 trials, many with annealing, varied the grains' slide and the boundary's number of atoms, in repeats of up to 2 coincidence cells. Most ran on the learned potential NEP89, and the learned potential PET-MAD ranked the best. The first two searches, which were independent, ended on the same energy. r²SCAN relaxed 5 candidates, and this is the lowest that ended soundly, or the simplest within 0.003 J/m² plus 0.7% of it. The cut is the weakest that the potential found among 64 flat and wavy ones.", "lab_check": "This sort missed its lab check, of clean boundaries in metals. The median of three of our higher-energy boundaries stood for a polycrystal. The energies were measured hot, and ours are at 0 K. Works of separation are unchecked.", "our_tests": "These are of samples from all our crystals. Of 62 boundaries searched again, about three times as long and from other seeds, 4 fell by 3 to 5% in energy and no other by over 1%. In 30, grains 1.7 times as thick changed the energy by 1.3% on average (at most 6.5%), and the excess volume by 0.03 Å (10% of its mean). Relaxing 13 again, with no symmetry and the program's own tolerances and test for saddles, left 12 within 0.5%, while one grain of the other transformed. On six, VASP's r²SCAN was within 3% of our DFT code's in the work of separation, and in the energy within 4%, or 0.003 J/m² for a twin of 0.02.", "geometry": {"relation": "The upper grain is the lower one turned by 180° about the boundary's normal.", "disorientation_deg": 33, "lower_grain's_directions": {"x": "[-12-1-3]"}, "r²SCAN_lattice_constants_A": [2.738, 2.738, 4.318], "in_series": ["twins by 180° about the boundary's normal"]}, "boundary_energy_J_m2": {"r²SCAN": 2.504, "PBEsol": 2.624, "RPBE": 2.303}, "work_of_separation_J_m2": {"r²SCAN": 5.79, "PBEsol": 6.06, "RPBE": 4.94}, "agreement": "The methods agree on the sign of the boundary's energy, and span 13% of r²SCAN's value. The methods agree on the sign of the work of separation, and span 19% of r²SCAN's value.", "r²SCAN_plain_faces": {"about": "r²SCAN relaxed the perfect crystal's slab, 14 Å thick or more and in its smallest repeat, at the flat cut on this plane that the potential found weakest. Where the grains' planes differ, it's the mean of their two slabs. The work to those faces is the work of that cleaving less the boundary's energy.", "work_of_cleaving_the_perfect_crystal_J_m2": 8.3, "work_of_separation_to_those_faces_J_m2": 5.79}, "r²SCAN_form": {"about": "A bond joins atoms within 3.28 Å. An atom is disturbed if its nearest shells, of twelve or more atoms, lie, as a root mean square, over a tenth of the shortest bond from their places in either grain. A hole's radius is the distance from its middle to the nearest nucleus. Counts are for one boundary.", "excess_volume_A3_per_A2": 0.35, "repeat_in_coincidence_cells": 1, "repeat's_area_A2": 43.1, "the_boundary's_plane_is": "a glide plane", "disturbed_atoms_per_nm2": 34.8, "net_bonds_missing_per_nm2": 25.5, "bonds_cut_in_separation_per_nm2": 32.5, "shortest_distances_A": {"bicrystal": {"Os–Os": 2.47}, "bulk": {"Os–Os": 2.68}}, "roomiest_hole's_radius_A": {"bicrystal": 2.08, "bulk": 1.91}}, "r²SCAN_sites": {"about": "The 8 most disturbed of the boundary's unlike sites, and then the bulk's.", "columns": ["element", "height_over_the_boundary_A", "in_each_repeat", "bonds", "shortest_bond_A", "mean_bond_A", "voronoi_volume_A3", "bader_charge_e"], "rows": [["Os", 0.6, 2, 10, 2.48, 2.64, 14.0, -0.08], ["Os", 0.64, 2, 10, 2.59, 2.68, 15.1, -0.02], ["Os", 0.93, 2, 11, 2.68, 2.79, 16.3, 0.0], ["Os", 1.18, 2, 11, 2.62, 2.76, 16.0, 0.02], ["Os", 1.84, 2, 10, 2.47, 2.66, 14.9, 0.01], ["Os", 1.91, 2, 11, 2.58, 2.69, 14.4, 0.0], ["Os", 2.51, 2, 11, 2.64, 2.7, 14.8, 0.01], ["Os", 2.4, 2, 11, 2.61, 2.69, 14.5, 0.01], ["Os", "bulk", null, 12, 2.68, 2.71, 14.0, 0.0]]}, "r²SCAN_other_forms": [{"repeat_in_coincidence_cells": 2, "boundary_energy_J_m2": 2.542, "excess_volume_A3_per_A2": 0.34}, {"repeat_in_coincidence_cells": 1, "boundary_energy_J_m2": 2.572, "excess_volume_A3_per_A2": 0.36}], "r²SCAN_structure": {"about": "The relaxed bicrystal, in Cartesian Å. One boundary lies at z = 12.03, and the other at about 0.", "cell": [[5.113, 0.0, 0.0], [0.02, 8.433, 0.0], [0.0, 0.0, 24.107]], "atoms": ["Os 3.63 5.54 0.57", "Os 4.74 3.12 0.62", "Os 0.03 7.76 0.91", "Os 1.09 5.31 1.15", "Os 1.44 1.57 1.82", "Os 2.58 7.56 1.89", "Os 2.91 3.72 2.38", "Os 4.00 1.32 2.49", "Os 4.41 6.02 3.03", "Os 0.38 3.57 3.14", "Os 0.73 8.22 3.65", "Os 1.84 5.78 3.74", "Os 2.19 1.99 4.37", "Os 3.31 7.98 4.45", "Os 3.65 4.22 4.94", "Os 4.73 1.77 5.06", "Os 5.13 6.43 5.64", "Os 1.10 4.00 5.75", "Os 1.45 0.21 6.26", "Os 2.56 6.21 6.37", "Os 2.93 2.44 6.95", "Os 4.03 8.42 7.07", "Os 4.38 4.66 7.56", "Os 0.36 2.22 7.64", "Os 0.73 6.86 8.27", "Os 1.84 4.42 8.37", "Os 2.17 0.64 8.86", "Os 3.27 6.63 8.98", "Os 3.66 2.89 9.52", "Os 4.75 0.48 9.63", "Os 5.11 5.09 10.13", "Os 1.11 2.64 10.19", "Os 1.48 7.33 10.86", "Os 2.54 4.89 11.09", "Os 2.92 1.09 11.39", "Os 4.05 7.10 11.44", "Os 1.50 2.89 12.63", "Os 0.39 5.31 12.67", "Os 5.10 0.67 12.96", "Os 4.04 3.13 13.21", "Os 3.70 6.87 13.87", "Os 2.56 0.88 13.94", "Os 2.22 4.71 14.44", "Os 1.13 7.11 14.54", "Os 0.72 2.42 15.08", "Os 4.75 4.87 15.20", "Os 4.40 0.22 15.70", "Os 3.29 2.65 15.79", "Os 2.94 6.44 16.42", "Os 1.83 0.45 16.51", "Os 1.48 4.21 17.00", "Os 0.40 6.67 17.11", "Os 0.01 2.00 17.69", "Os 4.03 4.44 17.80", "Os 3.68 8.22 18.32", "Os 2.57 2.22 18.42", "Os 2.20 5.99 19.00", "Os 1.10 0.01 19.12", "Os 0.75 3.77 19.61", "Os 4.77 6.22 19.69", "Os 4.40 1.57 20.33", "Os 3.30 4.01 20.42", "Os 2.96 7.79 20.92", "Os 1.86 1.80 21.03", "Os 1.47 5.55 21.58", "Os 0.38 7.95 21.68", "Os 0.02 3.35 22.18", "Os 4.02 5.79 22.25", "Os 3.65 1.10 22.91", "Os 2.60 3.55 23.14", "Os 2.21 7.35 23.44", "Os 1.08 1.33 23.49"]}, "notes_on_the_results": {"doubts": ["In r²SCAN the cleaved cell is spin-polarised."]}, "run_times": ["search for the boundary's low forms, on the learned potential NEP89 (in LAMMPS) and the learned potential PET-MAD, 4 runs: 739 to 1,084 s each on 16 vCPUs (AMD EPYC, Intel Xeon).", "r²SCAN relaxation of the bulk, in our DFT code (2 atoms): 34 s on 16 vCPUs (AMD EPYC).", "r²SCAN relaxation of one form of the boundary, with single points of it and of the perfect crystal, in our DFT code, 3 runs (72 to 76 atoms): 319 to 877 s each on 16 vCPUs (AMD EPYC 9R45, Intel Xeon).", "r²SCAN relaxation of one form of the boundary, with single points of it and of the perfect crystal, in our DFT code, 2 runs (152 atoms): 426 to 599 s each on 32 vCPUs (AMD EPYC, Intel Xeon).", "r²SCAN single points of the bicrystal and the perfect crystal, in our DFT code, 3 runs (72 to 152 atoms): 41 to 107 s each on one H100.", "search for the weakest cut, on the learned potential PET-MAD (72 atoms): 77 s on 16 vCPUs (Intel Xeon).", "r²SCAN relaxation and single point of the cleaved cell, in our DFT code, 2 runs (44 to 72 atoms): 52 to 132 s each on one H100.", "PBEsol relaxation of the bulk, in our DFT code (2 atoms): 21 s on 16 vCPUs (AMD EPYC).", "PBEsol single points of the bicrystal and the perfect crystal, in our DFT code (72 atoms): 26 s on one H100.", "PBEsol single point of the cleaved cell, in our DFT code (72 atoms): 35 s on one H100.", "RPBE relaxation of the bulk, in our DFT code (2 atoms): 18 s on 16 vCPUs (AMD EPYC).", "RPBE single points of the bicrystal and the perfect crystal, in our DFT code (72 atoms): 33 s on one H100.", "RPBE single point of the cleaved cell, in our DFT code (72 atoms): 47 s on one H100.", "search for the perfect crystal's weakest flat cut, on the learned potential PET-MAD (44 atoms): 29 s on 8 vCPUs (AMD EPYC)."]}